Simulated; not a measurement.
{"material": "W(110) on TaN-ended TaN(11−21) (ε-TaN structure)", "family": "metal films on conducting carbides and nitrides", "design": {"metal": "W(110)", "substrate": "epsilon-TaN(11-21):TaN"}, "interface": "W(110) on TaN-ended TaN(11−21) (ε-TaN structure)", "metal_structure": "bcc", "model": "A clean film on a clean face, at 0 K. It is strained to a common cell with at least six of its atoms to a layer, and never to a smaller one or a multiple of that, even where the two lattices match, so it usually meets the face at many different sites. The work of adhesion is the work to part them, or twice the metal's surface energy if that is less. The contact angle follows from it by the Young–Dupré equation.", "method": "r²SCAN+rVV10 with PAW at 450 eV, in the DFT code. The learned potential PET-MAD searched for the face's reconstruction and the film's placing, and DFT relaxed the lowest that it found, with the ceramic's lower half held and the film's outer layers rigid. There is no dipole correction. Each material's crystal and surface energy, and an insulator's band edges, were calculated once beforehand, and aren't among this design's timed runs.", "check_against_measurements": {"summary": "The work of adhesion was compared with published wetting, mostly read at second hand (Samsonov 1980, Xiao 1996, Nicholas 1998, Frage 2002, and others). Nearly all is of liquid drops, whose works were divided by 0.78, the median ratio of the liquids' measured tensions to the calculated surface energies. Only six pairs on these crystals were scored, too few for a verdict. Changes between Ag, Cu, Co and Ni on TiN were 0.89 J/m² off, against 1.68 for predicting none. The one change of substrate was 2.7 J/m² off, against a single doubtful angle for Co on ZrN, so the least change is supported only for a change of metal. On TiN and TiC, Ag, Cu, Co and Sn came out 0.5 to 1.2 J/m² too high. Pairs that reacted in the laboratory or were disputed were left out, though some are allowed here, such as Co on TiC. The angle was not scored, and the height is unchecked. Those six are all on the rock salt structure. Two that were found later, Cu on Mo₂C and Ag on Ti₂SnC, were missed by 0.1 and 0.2 J/m². The second was calculated to wet fully, so its value is just twice silver's surface energy. The other structures are unchecked, as are films of Sb, Bi and compounds.", "properties": {"work of adhesion": {"bar": "missed, with an error in a change of 1.30 J/m² where at most 0.45 was allowed, on 4 independent changes where 8 were needed", "least_change_taken_as_resolved": "1.5 J/m²"}}}, "warnings": ["This face's ending names its highest atoms, or an ionic crystal's highest cation, which needn't make up its whole outer plane."], "work_of_adhesion_J_per_m2": 3.61, "work_to_part_J_per_m2": 3.61, "work_to_part_before_sides_relax_J_per_m2": 4.71, "work_to_part_by_PET_MAD_J_per_m2": 3.23, "given_back_as_sides_relax_J_per_m2": {"film": 0.74, "ceramic": 0.36}, "contact_angle_degrees": 94, "metal_surface_energy_J_per_m2": 3.91, "ceramic_surface_energy_mean_of_both_faces_J_per_m2": 3.29, "first_layer_above_highest_ceramic_atom_angstrom": 2.02, "first_layer_to_nearest_ceramic_atom": {"W–Ta": {"least_angstrom": 2.54, "mean_angstrom": 2.77, "film_atoms": 10, "film_atoms_near_the_least": 8, "near_means_within_angstrom": 0.35}, "W–N": {"least_angstrom": 2.2, "mean_angstrom": 2.66, "film_atoms": 10, "film_atoms_near_the_least": 6, "near_means_within_angstrom": 0.35}}, "in_the_top_angstrom_of_a_cell_of_the_bare_face": "3 N and 3 Ta", "area_angstrom2": 70.0, "film_principal_strains": [0.0541, -0.0602], "angle_as_laid_between_film_shortest_in_plane_bond_and_face_shortest_repeat_degrees": 24.8, "k_mesh": [4, 2, 1], "crystals": ["TaN is indexed in P-62m, with a = 5.189 Å, c = 2.904 Å, as DFT relaxed it. It started from the Crystallography Open Database's entry 2106407, which PET-MAD relaxed first."], "structure_relaxed_by_PET_MAD": {"cell_angstrom": [[5.946, 0.0, 0.0], [-1.691, 11.772, 0.0], [0.0, 0.0, 28.888]], "elements": ["Ta", "Ta", "N", "N", "N", "N", "N", "N", "Ta", "Ta", "Ta", "Ta", "Ta", "Ta", "N", "N", "N", "N", "N", "N", "Ta", "Ta", "Ta", "Ta", "Ta", "Ta", "N", "N", "N", "N", "N", "N", "Ta", "Ta", "Ta", "Ta", "Ta", "Ta", "N", "N", "N", "N", "N", "N", "Ta", "Ta", "Ta", "Ta", "Ta", "Ta", "N", "N", "N", "N", "N", "N", "Ta", "Ta", "Ta", "Ta", "W", "W", "W", "W", "W", "W", "W", "W", "W", "W", "W", "W", "W", "W", "W", "W", "W", "W", "W", "W", "W", "W", "W", "W", "W", "W", "W", "W", "W", "W", "W", "W", "W", "W", "W", "W", "W", "W", "W", "W"], "positions_angstrom": [[4.178, 4.462, 6.257], [3.333, 10.348, 6.257], [1.261, 1.68, 6.33], [0.416, 7.566, 6.33], [4.218, 2.735, 5.5], [3.372, 8.621, 5.5], [3.668, 0.062, 6.574], [2.823, 5.948, 6.574], [5.208, 1.657, 6.729], [4.363, 7.543, 6.729], [0.792, 5.702, 6.825], [-0.053, 11.588, 6.825], [2.24, 2.652, 7.735], [1.394, 8.538, 7.735], [5.058, 5.81, 8.11], [4.213, 11.696, 8.11], [4.017, 1.968, 8.535], [3.172, 7.854, 8.535], [1.384, 4.321, 8.486], [0.539, 10.207, 8.486], [5.268, 3.783, 8.735], [4.422, 9.669, 8.735], [3.004, 5.746, 8.731], [2.158, 11.632, 8.731], [0.846, 0.976, 9.685], [0.0, 6.862, 9.685], [3.655, 4.229, 10.131], [2.808, 10.1, 10.149], [2.603, 0.349, 10.43], [1.77, 6.258, 10.47], [-0.019, 2.623, 10.448], [-0.844, 8.492, 10.47], [1.581, 4.091, 10.655], [0.73, 9.961, 10.666], [3.804, 2.146, 10.66], [2.991, 8.017, 10.697], [4.549, 5.205, 11.67], [3.65, 11.125, 11.662], [2.239, 2.621, 12.148], [1.46, 8.511, 12.23], [0.413, 4.598, 12.303], [-0.506, 10.452, 12.308], [4.429, 1.042, 12.326], [3.685, 6.885, 12.38], [0.111, 2.45, 12.586], [-0.65, 8.301, 12.621], [2.323, 0.506, 12.555], [1.599, 6.369, 12.658], [3.19, 3.538, 13.771], [2.299, 9.518, 13.855], [0.678, 0.993, 13.98], [0.058, 6.742, 14.165], [4.924, 2.835, 14.71], [4.204, 8.779, 14.381], [2.268, 5.204, 14.378], [1.177, 11.188, 14.319], [0.181, 4.62, 14.396], [-0.878, 10.686, 14.401], [4.482, 0.686, 14.41], [3.929, 6.62, 14.498], [2.958, 20.647, 16.512], [3.098, 16.039, 16.682], [4.496, 18.404, 16.526], [6.02, 20.609, 16.698], [3.477, 11.286, 16.775], [4.844, 13.702, 15.913], [6.132, 16.039, 16.535], [1.478, 18.33, 16.926], [6.546, 11.26, 16.548], [1.767, 13.702, 16.683], [1.618, 20.699, 18.921], [1.672, 15.964, 18.903], [3.134, 18.347, 18.917], [4.58, 20.695, 18.886], [1.826, 11.296, 18.901], [3.297, 13.632, 18.847], [4.658, 15.987, 18.869], [6.047, 18.337, 18.977], [4.828, 11.248, 18.915], [6.2, 13.635, 18.814], [3.104, 20.694, 21.153], [3.186, 15.985, 21.153], [4.632, 18.339, 21.153], [6.078, 20.694, 21.153], [3.268, 11.276, 21.153], [4.714, 13.63, 21.153], [6.16, 15.985, 21.153], [1.659, 18.339, 21.153], [6.241, 11.276, 21.153], [1.74, 13.63, 21.153], [1.618, 20.694, 23.388], [1.7, 15.985, 23.388], [3.145, 18.339, 23.388], [4.591, 20.694, 23.388], [1.781, 11.276, 23.388], [3.227, 13.63, 23.388], [4.673, 15.985, 23.388], [6.118, 18.339, 23.388], [4.755, 11.276, 23.388], [6.2, 13.63, 23.388]]}, "structure_relaxed_by_DFT": {"cell_angstrom": [[5.946, 0.0, 0.0], [-1.691, 11.772, 0.0], [0.0, 0.0, 28.888]], "elements": ["Ta", "Ta", "N", "N", "N", "N", "N", "N", "Ta", "Ta", "Ta", "Ta", "Ta", "Ta", "N", "N", "N", "N", "N", "N", "Ta", "Ta", "Ta", "Ta", "Ta", "Ta", "N", "N", "N", "N", "N", "N", "Ta", "Ta", "Ta", "Ta", "Ta", "Ta", "N", "N", "N", "N", "N", "N", "Ta", "Ta", "Ta", "Ta", "Ta", "Ta", "N", "N", "N", "N", "N", "N", "Ta", "Ta", "Ta", "Ta", "W", "W", "W", "W", "W", "W", "W", "W", "W", "W", "W", "W", "W", "W", "W", "W", "W", "W", "W", "W", "W", "W", "W", "W", "W", "W", "W", "W", "W", "W", "W", "W", "W", "W", "W", "W", "W", "W", "W", "W"], "positions_angstrom": [[4.178, 4.462, 6.257], [3.333, 10.348, 6.257], [1.261, 1.68, 6.33], [0.416, 7.566, 6.33], [4.218, 2.735, 5.5], [3.372, 8.621, 5.5], [3.668, 0.062, 6.574], [2.823, 5.948, 6.574], [5.208, 1.657, 6.729], [4.363, 7.543, 6.729], [0.792, 5.702, 6.825], [-0.053, 11.588, 6.825], [2.24, 2.652, 7.735], [1.394, 8.538, 7.735], [5.058, 5.81, 8.11], [4.213, 11.696, 8.11], [4.017, 1.968, 8.535], [3.172, 7.854, 8.535], [1.384, 4.321, 8.486], [0.539, 10.207, 8.486], [5.268, 3.783, 8.735], [4.422, 9.669, 8.735], [3.004, 5.746, 8.731], [2.158, 11.632, 8.731], [0.846, 0.976, 9.685], [0.0, 6.862, 9.685], [3.644, 4.217, 10.113], [2.794, 10.088, 10.114], [2.609, 0.344, 10.437], [1.774, 6.238, 10.467], [-0.026, 2.625, 10.459], [-0.855, 8.502, 10.479], [1.574, 4.086, 10.652], [0.728, 9.964, 10.661], [3.807, 2.138, 10.655], [2.985, 8.01, 10.686], [4.542, 5.212, 11.642], [3.654, 11.113, 11.627], [2.24, 2.603, 12.133], [1.44, 8.485, 12.196], [0.404, 4.59, 12.295], [-0.494, 10.469, 12.312], [4.444, 1.04, 12.305], [3.672, 6.9, 12.363], [0.117, 2.448, 12.588], [-0.649, 8.308, 12.613], [2.328, 0.508, 12.556], [1.589, 6.364, 12.639], [3.176, 3.549, 13.749], [2.325, 9.545, 13.776], [0.696, 0.992, 13.984], [0.047, 6.764, 14.084], [4.999, 2.86, 14.559], [4.214, 8.801, 14.37], [2.268, 5.228, 14.352], [1.2, 11.201, 14.305], [0.193, 4.669, 14.393], [-0.855, 10.703, 14.401], [4.512, 0.721, 14.4], [3.933, 6.668, 14.491], [3.008, 20.646, 16.529], [3.111, 16.061, 16.643], [4.541, 18.412, 16.56], [6.035, 20.635, 16.665], [3.448, 11.28, 16.739], [4.84, 13.703, 15.969], [6.154, 16.101, 16.506], [1.507, 18.355, 16.918], [6.506, 11.283, 16.562], [1.737, 13.729, 16.659], [1.635, 20.712, 18.866], [1.689, 15.987, 18.862], [3.158, 18.354, 18.875], [4.604, 20.729, 18.843], [1.834, 11.321, 18.86], [3.308, 13.642, 18.797], [4.674, 15.977, 18.806], [6.059, 18.349, 18.941], [4.836, 11.281, 18.856], [6.215, 13.666, 18.768], [3.128, 20.708, 21.102], [3.21, 15.999, 21.102], [4.656, 18.353, 21.102], [6.101, 20.708, 21.102], [3.292, 11.29, 21.102], [4.738, 13.644, 21.102], [6.183, 15.999, 21.102], [1.682, 18.353, 21.102], [6.265, 11.29, 21.102], [1.764, 13.644, 21.102], [1.642, 20.708, 23.338], [1.723, 15.999, 23.338], [3.169, 18.353, 23.338], [4.615, 20.708, 23.338], [1.805, 11.29, 23.338], [3.251, 13.644, 23.338], [4.696, 15.999, 23.338], [6.142, 18.353, 23.338], [4.778, 11.29, 23.338], [6.224, 13.644, 23.338]]}, "run_times": ["search of a film's placings with PET-MAD (100 atoms): 55 s on 16 vCPUs (Intel Xeon).", "r²SCAN+rVV10 relaxation of a slab, 5 runs (40 to 100 atoms): 41 to 268 s each on 16 vCPUs (AMD EPYC)."]}